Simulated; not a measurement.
{"material": "amorphous Sc₀.₈Y₀.₂O₁.₅ on InGaAs₂", "family": "amorphous insulators on silicon, germanium and other cubic channels", "design": {"channel": "InGaAs2", "host": "Sc", "guest": "Y", "share": 0.2, "nitrogen": 0}, "what": "one periodic stack of amorphous Sc₀.₈Y₀.₂O₁.₅ and InGaAs₂(001), with two interfaces", "formula": "Ga24In24Sc48Y12As40O102", "method": "A stack is periodic, with two abrupt interfaces on InGaAs₂(001), and has no native oxide, interlayer, hydrogen or fixed charge. Both of the channel's faces end in Ga and In. The insulator has just enough extra anions to take the electrons of the faces' cut bonds. The channel is an unstrained, ordered cell of eight atoms, and not a random alloy. The insulator was melted and quenched between the faces by the learned potential PET-MAD, with every mass set to 25 u, under restraints that keep the channel whole, its back bonds free of anions, the anions apart and the film unpolarised. Then r²SCAN relaxed it for up to about eight steps at one k-point, with the channel's inner planes held, and lined up the two sides by the potentials at their atoms. The insulator's edges are medians over 6 cells of the glass alone, which PET-MAD quenched and r²SCAN relaxed. They are from PBE0 with 1/ε∞ of exact exchange, in one snapshot of PET-MAD's zero-point and 300 K vibrations. The channel's edges are HSE06's at r²SCAN's lattice, with the valence edge raised as spin–orbit coupling raises r²SCAN's. The code is our DFT code, but for the channel's lattice and spin–orbit shift and the glass's ε∞, which are VASP's.", "check_against_measurements": {"summary": "This method failed its check, against internal photoemission from one group on 12 channels and photoemission from seven groups on silicon. Between channels, a change in the insulator's conduction edge over the channel's valence edge was 0.68 eV off (root mean square), where 0.5 was allowed and predicting no change gives 0.70. A change of insulator was 0.69 eV off for electrons, against 0.64, and 0.87 for holes, against 0.92. Without silica, both were about twice as far off as predicting no change. Against internal photoemission, the conduction edges of insulators other than silica lay 0.5 eV too low on silicon, on average, and 0.5 eV too high on germanium. Barriers for holes were 0.7 eV too high on average, and Al₂O₃'s and HfO₂'s on silicon 0.9 to 2.3 eV too high. Nine of the alloy channels weren't compared, SiGe among them. The channel's gap, which the barrier for electrons subtracts, is unchecked, as are the density, the permittivity and the bonds.", "properties": {}}, "caveats": ["The potential feels no long-range field, and it sets where the ions near the interface end up, and so the interface's dipole. Melting eight pairs again in r²SCAN moved their mean barriers by up to 0.7 eV, and the standard errors leave that out.", "A stack has a gap if r²SCAN gives it over 0.3 eV at its one k-point. The others are averaged in, and the mean is unsound if they are the majority.", "By our own rule, a cell is partly crystallised if its cations' strongest Bragg peak is over half a perfect crystal's. Glassy ones have 0.15 to 0.4 of it, and some lie between.", "The hybrid's gaps of these glasses can miss those of real films by about 2 eV either way. Silica's is 9.9 eV against a measured 8.9 (Afanas'ev and Stesmans, 2000)."], "this_stack": {"electron_barrier_ev": 2.637, "hole_barrier_ev": 2.797, "r2scan_gap_at_one_k_point_ev": 1.245}, "mean_of_all_stacks": {"electron_barrier_ev": 2.884, "hole_barrier_ev": 2.551, "percent_with_a_gap": 100.0}, "partly_crystallised": false, "strongest_bragg_peak_of_the_cations": 0.2, "mean_atom_of_the_channel_faces": {"bonds_to_insulator_anions": 2.125, "bonds_to_insulator_cations": 0.125, "bonds_along_the_face": 0.0, "share_with_under_four_bonds": 0.062}, "largest_force_left_ev_angstrom": 0.102, "quench_ps": 14.1, "structure_from_learned_potential": {"lattice_angstrom": [[11.782, 0.0, 0.0], [0.0, 11.782, 0.0], [0.0, 0.0, 33.361]], "sites_fractional": [["Ga", 0.0444, 0.976, 0.4575], ["In", 0.253, 0.2278, 0.4391], ["Ga", 0.0126, 0.4905, 0.4399], ["In", 0.214, 0.7129, 0.4451], ["Ga", 0.5272, 0.0098, 0.4462], ["In", 0.7318, 0.2185, 0.4316], ["Ga", 0.4983, 0.5146, 0.4483], ["In", 0.7122, 0.7208, 0.4456], ["As", 0.121, 0.3638, 0.3964], ["As", 0.3966, 0.1142, 0.3967], ["As", 0.1126, 0.8657, 0.4002], ["As", 0.381, 0.6273, 0.4005], ["As", 0.5995, 0.3721, 0.4009], ["As", 0.9, 0.1174, 0.397], ["As", 0.6157, 0.8709, 0.3988], ["As", 0.8796, 0.6192, 0.4029], ["Ga", 0.9925, 0.2449, 0.3514], ["In", 0.2482, 0.9951, 0.3543], ["Ga", 0.9917, 0.7451, 0.3548], ["In", 0.2537, 0.5003, 0.3538], ["Ga", 0.4981, 0.2499, 0.3527], ["In", 0.7535, 0.0008, 0.3543], ["Ga", 0.4961, 0.7513, 0.3542], ["In", 0.7436, 0.4937, 0.3559], ["As", 0.1151, 0.125, 0.309], ["As", 0.385, 0.375, 0.309], ["As", 0.1151, 0.625, 0.309], ["As", 0.385, 0.875, 0.309], ["As", 0.6151, 0.125, 0.309], ["As", 0.885, 0.375, 0.309], ["As", 0.6151, 0.625, 0.309], ["As", 0.885, 0.875, 0.309], ["Ga", 0.0, 0.0, 0.2649], ["In", 0.25, 0.25, 0.2649], ["Ga", 0.0, 0.5, 0.2649], ["In", 0.25, 0.75, 0.2649], ["Ga", 0.5, 0.0, 0.2649], ["In", 0.75, 0.25, 0.2649], ["Ga", 0.5, 0.5, 0.2649], ["In", 0.75, 0.75, 0.2649], ["As", 0.1151, 0.375, 0.2207], ["As", 0.385, 0.125, 0.2207], ["As", 0.1151, 0.875, 0.2207], ["As", 0.385, 0.625, 0.2207], ["As", 0.6151, 0.375, 0.2207], ["As", 0.885, 0.125, 0.2207], ["As", 0.6151, 0.875, 0.2207], ["As", 0.885, 0.625, 0.2207], ["Ga", 0.0, 0.25, 0.1766], ["In", 0.25, 0.0, 0.1766], ["Ga", 0.0, 0.75, 0.1766], ["In", 0.25, 0.5, 0.1766], ["Ga", 0.5, 0.25, 0.1766], ["In", 0.75, 0.0, 0.1766], ["Ga", 0.5, 0.75, 0.1766], ["In", 0.75, 0.5, 0.1766], ["As", 0.1151, 0.125, 0.1324], ["As", 0.385, 0.375, 0.1324], ["As", 0.1151, 0.625, 0.1324], ["As", 0.385, 0.875, 0.1324], ["As", 0.6151, 0.125, 0.1324], ["As", 0.885, 0.375, 0.1324], ["As", 0.6151, 0.625, 0.1324], ["As", 0.885, 0.875, 0.1324], ["Ga", 0.9916, 0.0077, 0.0897], ["In", 0.2459, 0.2572, 0.0899], ["Ga", 0.9923, 0.5132, 0.0889], ["In", 0.2493, 0.7547, 0.0897], ["Ga", 0.5021, 0.0028, 0.0857], ["In", 0.7486, 0.247, 0.0868], ["Ga", 0.5049, 0.4975, 0.0882], ["In", 0.7468, 0.754, 0.0853], ["As", 0.1132, 0.3924, 0.0496], ["As", 0.3867, 0.1458, 0.0438], ["As", 0.128, 0.902, 0.0499], ["As", 0.377, 0.6208, 0.0461], ["As", 0.6312, 0.3858, 0.041], ["As", 0.8702, 0.1092, 0.0411], ["As", 0.6293, 0.8931, 0.0355], ["As", 0.8876, 0.6366, 0.0381], ["Ga", 0.9899, 0.2597, 0.0134], ["In", 0.2129, 0.0668, 0.0048], ["Ga", 0.0271, 0.7779, 0.0054], ["In", 0.2285, 0.5179, 0.998], ["Ga", 0.4827, 0.2925, 0.0008], ["In", 0.8126, 0.969, 0.9721], ["Ga", 0.5165, 0.7356, 0.0133], ["In", 0.7981, 0.4697, 0.9916], ["Sc", 0.3559, 0.1559, 0.9257], ["Sc", 0.2808, 0.4472, 0.8935], ["Sc", 0.19, 0.6633, 0.7636], ["Sc", 0.3474, 0.3468, 0.531], ["Sc", 0.3771, 0.1118, 0.6831], ["O", 0.8469, 0.5412, 0.7072], ["O", 0.7734, 0.8366, 0.9289], ["O", 0.3129, 0.5394, 0.6441], ["O", 0.6162, 0.9134, 0.7944], ["Sc", 0.7821, 0.9269, 0.7765], ["O", 0.7551, 0.2012, 0.6306], ["O", 0.3133, 0.5845, 0.7966], ["O", 0.306, 0.0393, 0.562], ["Y", 0.1582, 0.2399, 0.5951], ["Sc", 0.0111, 0.834, 0.7575], ["O", 0.024, 0.6656, 0.7385], ["O", 0.622, 0.5867, 0.4684], ["O", 0.3225, 0.3915, 0.7525], ["Sc", 0.0378, 0.0623, 0.6743], ["Sc", 0.1308, 0.666, 0.9221], ["O", 0.1082, 0.199, 0.9844], ["O", 0.0542, 0.8729, 0.6889], ["Sc", 0.3838, 0.6575, 0.8451], ["O", 0.5904, 0.2131, 0.5619], ["O", 0.9513, 0.9883, 0.7743], ["Sc", 0.3219, 0.947, 0.7882], ["O", 0.8117, 0.813, 0.8201], ["Sc", 0.2845, 0.9449, 0.6132], ["O", 0.2487, 0.0341, 0.9447], ["Sc", 0.5926, 0.8145, 0.5373], ["O", 0.7245, 0.3038, 0.7039], ["Y", 0.4698, 0.5131, 0.7641], ["Sc", 0.9563, 0.4884, 0.752], ["O", 0.2064, 0.0314, 0.6558], ["Y", 0.8789, 0.1039, 0.8757], ["O", 0.0747, 0.1404, 0.7296], ["O", 0.9399, 0.9819, 0.6282], ["O", 0.1766, 0.6019, 0.5579], ["O", 0.6276, 0.3219, 0.8757], ["O", 0.5295, 0.637, 0.8123], ["Sc", 0.0523, 0.5774, 0.8412], ["Sc", 0.6465, 0.7483, 0.8261], ["Sc", 0.5587, 0.0925, 0.764], ["Sc", 0.6438, 0.7428, 0.9169], ["O", 0.6645, 0.963, 0.665], ["O", 0.1471, 0.2689, 0.7909], ["Sc", 0.162, 0.5633, 0.6177], ["O", 0.3461, 0.2071, 0.4943], ["Sc", 0.301, 0.0444, 0.5032], ["O", 0.1673, 0.8332, 0.5944], ["O", 0.0706, 0.7364, 0.8132], ["Sc", 0.8157, 0.4131, 0.5233], ["O", 0.2624, 0.7475, 0.5036], ["Y", 0.7716, 0.4545, 0.8773], ["O", 0.0259, 0.6413, 0.6411], ["Sc", 0.5514, 0.9865, 0.8487], ["O", 0.2621, 0.2852, 0.9146], ["Y", 0.9456, 0.3836, 0.6538], ["O", 0.849, 0.768, 0.6451], ["Sc", 0.5384, 0.8825, 0.6338], ["O", 0.4747, 0.1261, 0.8827], ["Y", 0.5596, 0.5816, 0.5853], ["Sc", 0.6907, 0.3352, 0.5984], ["O", 0.9826, 0.6555, 0.892], ["O", 0.6871, 0.4658, 0.5567], ["O", 0.7335, 0.1041, 0.7597], ["O", 0.2171, 0.619, 0.8707], ["Sc", 0.7072, 0.1546, 0.5238], ["O", 0.1309, 0.6802, 0.9829], ["O", 0.8409, 0.8295, 0.7285], ["O", 0.5367, 0.7085, 0.6358], ["O", 0.3725, 0.3777, 0.8423], ["O", 0.9258, 0.3554, 0.9742], ["O", 0.7712, 0.1063, 0.9361], ["O", 0.797, 0.0427, 0.5551], ["Sc", 0.7095, 0.3164, 0.7629], ["Sc", 0.9869, 0.3332, 0.8263], ["O", 0.9647, 0.9297, 0.8794], ["Sc", 0.4017, 0.6643, 0.672], ["Y", 0.1876, 0.3039, 0.7213], ["O", 0.7903, 0.4707, 0.6311], ["O", 0.4292, 0.5535, 0.898], ["Sc", 0.8767, 0.7865, 0.8775], ["O", 0.3907, 0.4792, 0.4885], ["Sc", 0.1244, 0.7683, 0.5403], ["O", 0.3075, 0.2668, 0.6699], ["O", 0.9041, 0.4922, 0.8263], ["O", 0.9812, 0.8969, 0.9694], ["O", 0.563, 0.8255, 0.8727], ["O", 0.7249, 0.6578, 0.8741], ["O", 0.4745, 0.6954, 0.5428], ["Sc", 0.8889, 0.1336, 0.5966], ["O", 0.5332, 0.1364, 0.7074], ["O", 0.1749, 0.4928, 0.9396], ["Y", 0.99, 0.2035, 0.5011], ["O", 0.8648, 0.0771, 0.6962], ["O", 0.1642, 0.8296, 0.9059], ["O", 0.6856, 0.0768, 0.8618], ["O", 0.1938, 0.9997, 0.8236], ["O", 0.8315, 0.2818, 0.5619], ["Sc", 0.3428, 0.6088, 0.5276], ["O", 0.1757, 0.3464, 0.535], ["O", 0.7236, 0.8267, 0.4964], ["O", 0.4385, 0.9625, 0.4876], ["O", 0.9737, 0.3966, 0.4844], ["Sc", 0.1683, 0.8386, 0.847], ["O", 0.3311, 0.8156, 0.8285], ["O", 0.5651, 0.2507, 0.7883], ["O", 0.0533, 0.8688, 0.4994], ["O", 0.7923, 0.2663, 0.4884], ["O", 0.6493, 0.4642, 0.7567], ["Sc", 0.0842, 0.9724, 0.925], ["O", 0.6367, 0.1022, 0.469], ["Y", 0.0667, 0.3014, 0.9251], ["O", 0.3947, 0.4812, 0.5699], ["O", 0.9578, 0.775, 0.5676], ["O", 0.8862, 0.3248, 0.7691], ["Sc", 0.6984, 0.1432, 0.6825], ["O", 0.9566, 0.1632, 0.818], ["O", 0.2804, 0.7048, 0.7139], ["Sc", 0.2409, 0.4101, 0.8043], ["Sc", 0.9235, 0.6817, 0.6913], ["Sc", 0.4939, 0.2631, 0.8414], ["Sc", 0.6314, 0.1762, 0.9112], ["Y", 0.8418, 0.6327, 0.5922], ["Sc", 0.0976, 0.105, 0.7929], ["Sc", 0.3901, 0.388, 0.6274], ["O", 0.3347, 0.0002, 0.7289], ["Y", 0.874, 0.9005, 0.5243], ["O", 0.1102, 0.5795, 0.472], ["O", 0.5423, 0.9372, 0.5761], ["Sc", 0.5221, 0.5117, 0.9438], ["O", 0.4374, 0.0466, 0.6326], ["O", 0.5568, 0.4156, 0.6319], ["O", 0.8994, 0.313, 0.8801], ["O", 0.929, 0.5226, 0.549], ["O", 0.1035, 0.508, 0.7853], ["O", 0.552, 0.6753, 0.9644], ["Sc", 0.9003, 0.1493, 0.7507], ["O", 0.5069, 0.2058, 0.9551], ["O", 0.0436, 0.4091, 0.7079], ["O", 0.1485, 0.0964, 0.4715], ["O", 0.6993, 0.4874, 0.939], ["O", 0.1206, 0.4099, 0.8603], ["Y", 0.6699, 0.4823, 0.6885], ["O", 0.5057, 0.5709, 0.7051], ["O", 0.0129, 0.2072, 0.6407], ["O", 0.1823, 0.8522, 0.7597], ["O", 0.3624, 0.842, 0.6545], ["Sc", 0.8206, 0.9154, 0.6739], ["Sc", 0.0139, 0.8258, 0.6233], ["Sc", 0.4656, 0.1055, 0.5782], ["O", 0.4155, 0.4228, 0.978], ["O", 0.3541, 0.2604, 0.5858], ["Sc", 0.2356, 0.8717, 0.7014], ["O", 0.4425, 0.0573, 0.807], ["O", 0.0356, 0.1285, 0.9086], ["O", 0.0323, 0.1508, 0.5602], ["Sc", 0.0782, 0.4862, 0.5247], ["O", 0.0995, 0.4103, 0.6155], ["O", 0.919, 0.0413, 0.4822], ["O", 0.6913, 0.7173, 0.571]]}, "structure_after_r2scan": {"lattice_angstrom": [[11.782, 0.0, 0.0], [0.0, 11.782, 0.0], [0.0, 0.0, 33.361]], "sites_fractional": [["Ga", 0.0442, 0.9668, 0.457], ["In", 0.2501, 0.2226, 0.4401], ["Ga", 0.0112, 0.4831, 0.4394], ["In", 0.2145, 0.7048, 0.4465], ["Ga", 0.5165, 0.0079, 0.4448], ["In", 0.725, 0.2103, 0.431], ["Ga", 0.4957, 0.5101, 0.4491], ["In", 0.7106, 0.7159, 0.4453], ["As", 0.1213, 0.3589, 0.3961], ["As", 0.3943, 0.1173, 0.3954], ["As", 0.1149, 0.8582, 0.4004], ["As", 0.3814, 0.6257, 0.4009], ["As", 0.5982, 0.3696, 0.4009], ["As", 0.8976, 0.1165, 0.3967], ["As", 0.6134, 0.868, 0.3991], ["As", 0.88, 0.6171, 0.4031], ["Ga", 0.991, 0.2436, 0.3514], ["In", 0.2472, 0.9935, 0.3547], ["Ga", 0.9916, 0.7432, 0.3547], ["In", 0.253, 0.4992, 0.3545], ["Ga", 0.4977, 0.2502, 0.3521], ["In", 0.7516, 0.9981, 0.3548], ["Ga", 0.4959, 0.7501, 0.3543], ["In", 0.7434, 0.4926, 0.3564], ["As", 0.1151, 0.125, 0.309], ["As", 0.385, 0.375, 0.309], ["As", 0.1151, 0.625, 0.309], ["As", 0.385, 0.875, 0.309], ["As", 0.6151, 0.125, 0.309], ["As", 0.885, 0.375, 0.309], ["As", 0.6151, 0.625, 0.309], ["As", 0.885, 0.875, 0.309], ["Ga", 0.0, 0.0, 0.2649], ["In", 0.25, 0.25, 0.2649], ["Ga", 0.0, 0.5, 0.2649], ["In", 0.25, 0.75, 0.2649], ["Ga", 0.5, 0.0, 0.2649], ["In", 0.75, 0.25, 0.2649], ["Ga", 0.5, 0.5, 0.2649], ["In", 0.75, 0.75, 0.2649], ["As", 0.1151, 0.375, 0.2207], ["As", 0.385, 0.125, 0.2207], ["As", 0.1151, 0.875, 0.2207], ["As", 0.385, 0.625, 0.2207], ["As", 0.6151, 0.375, 0.2207], ["As", 0.885, 0.125, 0.2207], ["As", 0.6151, 0.875, 0.2207], ["As", 0.885, 0.625, 0.2207], ["Ga", 0.0, 0.25, 0.1766], ["In", 0.25, 0.0, 0.1766], ["Ga", 0.0, 0.75, 0.1766], ["In", 0.25, 0.5, 0.1766], ["Ga", 0.5, 0.25, 0.1766], ["In", 0.75, 0.0, 0.1766], ["Ga", 0.5, 0.75, 0.1766], ["In", 0.75, 0.5, 0.1766], ["As", 0.1151, 0.125, 0.1324], ["As", 0.385, 0.375, 0.1324], ["As", 0.1151, 0.625, 0.1324], ["As", 0.385, 0.875, 0.1324], ["As", 0.6151, 0.125, 0.1324], ["As", 0.885, 0.375, 0.1324], ["As", 0.6151, 0.625, 0.1324], ["As", 0.885, 0.875, 0.1324], ["Ga", 0.9934, 0.005, 0.0891], ["In", 0.249, 0.2534, 0.0896], ["Ga", 0.9939, 0.5108, 0.0881], ["In", 0.2528, 0.7508, 0.0892], ["Ga", 0.5032, 0.0009, 0.0852], ["In", 0.7516, 0.2431, 0.0863], ["Ga", 0.5055, 0.4967, 0.0876], ["In", 0.7496, 0.7503, 0.0843], ["As", 0.1145, 0.3873, 0.0494], ["As", 0.3859, 0.1383, 0.0427], ["As", 0.1262, 0.8931, 0.0491], ["As", 0.376, 0.6144, 0.0445], ["As", 0.6302, 0.3809, 0.0405], ["As", 0.8718, 0.1037, 0.04], ["As", 0.6312, 0.8869, 0.0334], ["As", 0.8874, 0.6281, 0.0364], ["Ga", 0.9922, 0.2549, 0.0129], ["In", 0.2094, 0.057, 0.0044], ["Ga", 0.0308, 0.7644, 0.0037], ["In", 0.2325, 0.5017, 0.996], ["Ga", 0.483, 0.2834, 0.0], ["In", 0.8156, 0.9532, 0.971], ["Ga", 0.5191, 0.7264, 0.0116], ["In", 0.7966, 0.4564, 0.9897], ["Sc", 0.3607, 0.137, 0.9266], ["Sc", 0.2824, 0.4242, 0.8922], ["Sc", 0.1823, 0.6251, 0.7631], ["Sc", 0.347, 0.3345, 0.5323], ["Sc", 0.3798, 0.1032, 0.6827], ["O", 0.835, 0.525, 0.7079], ["O", 0.7791, 0.8233, 0.9249], ["O", 0.3012, 0.5242, 0.6465], ["O", 0.6099, 0.891, 0.7932], ["Sc", 0.7754, 0.9, 0.7739], ["O", 0.7701, 0.1953, 0.6317], ["O", 0.3074, 0.5528, 0.7966], ["O", 0.3041, 0.023, 0.563], ["Y", 0.1533, 0.2327, 0.5946], ["Sc", 0.0153, 0.8215, 0.7504], ["O", 0.022, 0.6451, 0.7355], ["O", 0.6186, 0.5843, 0.4684], ["O", 0.3139, 0.3639, 0.7509], ["Sc", 0.0356, 0.0423, 0.6742], ["Sc", 0.1341, 0.6467, 0.9201], ["O", 0.1097, 0.1916, 0.984], ["O", 0.0539, 0.8554, 0.6886], ["Sc", 0.3755, 0.6372, 0.8431], ["O", 0.5902, 0.192, 0.5632], ["O", 0.9401, 0.963, 0.7731], ["Sc", 0.3233, 0.9378, 0.7919], ["O", 0.8056, 0.7909, 0.8185], ["Sc", 0.2833, 0.9306, 0.6151], ["O", 0.2503, 0.017, 0.9455], ["Sc", 0.5971, 0.7925, 0.5395], ["O", 0.735, 0.2908, 0.7018], ["Y", 0.4659, 0.4779, 0.7664], ["Sc", 0.9437, 0.4657, 0.7515], ["O", 0.2126, 0.0116, 0.6618], ["Y", 0.8822, 0.0798, 0.8743], ["O", 0.0638, 0.1215, 0.7283], ["O", 0.9377, 0.9633, 0.6271], ["O", 0.1712, 0.589, 0.5588], ["O", 0.6282, 0.2972, 0.8714], ["O", 0.5233, 0.6129, 0.8122], ["Sc", 0.0547, 0.5511, 0.8397], ["Sc", 0.6413, 0.7241, 0.8255], ["Sc", 0.5441, 0.0712, 0.7592], ["Sc", 0.6485, 0.7263, 0.916], ["O", 0.6604, 0.9487, 0.6646], ["O", 0.1435, 0.2368, 0.7895], ["Sc", 0.1508, 0.5421, 0.6183], ["O", 0.338, 0.1969, 0.4955], ["Sc", 0.2875, 0.0346, 0.5041], ["O", 0.1657, 0.8228, 0.5953], ["O", 0.088, 0.7117, 0.8064], ["Sc", 0.8107, 0.3991, 0.5227], ["O", 0.2642, 0.7321, 0.5048], ["Y", 0.7686, 0.4284, 0.875], ["O", 0.0199, 0.6298, 0.6397], ["Sc", 0.5586, 0.9669, 0.8483], ["O", 0.2632, 0.2629, 0.9139], ["Y", 0.92, 0.3458, 0.6554], ["O", 0.845, 0.7516, 0.6437], ["Sc", 0.5338, 0.8629, 0.6352], ["O", 0.4812, 0.0999, 0.885], ["Y", 0.5585, 0.5632, 0.588], ["Sc", 0.6861, 0.3175, 0.5973], ["O", 0.9887, 0.6418, 0.8875], ["O", 0.678, 0.444, 0.5552], ["O", 0.7223, 0.085, 0.7549], ["O", 0.2163, 0.5904, 0.8695], ["Sc", 0.7057, 0.1406, 0.5235], ["O", 0.1319, 0.6645, 0.9809], ["O", 0.8388, 0.8072, 0.7256], ["O", 0.5306, 0.6868, 0.6395], ["O", 0.3714, 0.3467, 0.8405], ["O", 0.9265, 0.3449, 0.9724], ["O", 0.7732, 0.0876, 0.9343], ["O", 0.7968, 0.0276, 0.5541], ["Sc", 0.7038, 0.2916, 0.7609], ["Sc", 0.9848, 0.3056, 0.8242], ["O", 0.981, 0.9029, 0.8735], ["Sc", 0.3916, 0.6473, 0.6755], ["Y", 0.1737, 0.2824, 0.72], ["O", 0.7824, 0.4559, 0.63], ["O", 0.4271, 0.531, 0.8969], ["Sc", 0.8764, 0.7677, 0.8747], ["O", 0.3907, 0.4689, 0.4893], ["Sc", 0.1265, 0.7574, 0.5413], ["O", 0.298, 0.2516, 0.6682], ["O", 0.9042, 0.4698, 0.8257], ["O", 0.9847, 0.8817, 0.9671], ["O", 0.5648, 0.806, 0.8722], ["O", 0.7246, 0.6378, 0.8733], ["O", 0.4758, 0.6774, 0.545], ["Sc", 0.8916, 0.1159, 0.5953], ["O", 0.536, 0.1371, 0.7033], ["O", 0.1755, 0.4729, 0.9381], ["Y", 0.9821, 0.1922, 0.4992], ["O", 0.8636, 0.0566, 0.6953], ["O", 0.174, 0.8076, 0.9042], ["O", 0.6917, 0.0575, 0.8598], ["O", 0.1981, 0.989, 0.8297], ["O", 0.8267, 0.2644, 0.56], ["Sc", 0.3421, 0.5938, 0.5299], ["O", 0.176, 0.3415, 0.5362], ["O", 0.7258, 0.8126, 0.4979], ["O", 0.4196, 0.959, 0.4833], ["O", 0.9723, 0.3853, 0.4826], ["Sc", 0.1574, 0.8257, 0.8457], ["O", 0.3221, 0.7949, 0.8247], ["O", 0.5548, 0.2327, 0.7838], ["O", 0.0625, 0.8653, 0.5004], ["O", 0.7892, 0.2535, 0.4871], ["O", 0.6466, 0.4417, 0.7557], ["Sc", 0.0923, 0.9509, 0.9235], ["O", 0.6284, 0.0958, 0.4685], ["Y", 0.0676, 0.2796, 0.9238], ["O", 0.3902, 0.4679, 0.5722], ["O", 0.9599, 0.759, 0.5663], ["O", 0.8777, 0.3007, 0.7706], ["Sc", 0.701, 0.1277, 0.6823], ["O", 0.9553, 0.1354, 0.8159], ["O", 0.2735, 0.7062, 0.7192], ["Sc", 0.2373, 0.3748, 0.8037], ["Sc", 0.9139, 0.6619, 0.6909], ["Sc", 0.4898, 0.2279, 0.8381], ["Sc", 0.6341, 0.1598, 0.9098], ["Y", 0.8454, 0.6143, 0.5932], ["Sc", 0.0964, 0.0671, 0.7903], ["Sc", 0.3844, 0.3733, 0.6287], ["O", 0.3688, 0.9897, 0.7319], ["Y", 0.8776, 0.8871, 0.5241], ["O", 0.1066, 0.573, 0.4717], ["O", 0.539, 0.9157, 0.5771], ["Sc", 0.5212, 0.4969, 0.9431], ["O", 0.4353, 0.0295, 0.6329], ["O", 0.5525, 0.3961, 0.6322], ["O", 0.8982, 0.286, 0.8781], ["O", 0.9239, 0.5072, 0.5476], ["O", 0.0974, 0.4757, 0.7825], ["O", 0.5553, 0.6603, 0.9634], ["Sc", 0.8954, 0.1258, 0.7515], ["O", 0.5103, 0.1993, 0.9541], ["O", 0.0241, 0.3813, 0.7075], ["O", 0.1419, 0.0929, 0.4699], ["O", 0.6969, 0.4663, 0.9369], ["O", 0.1197, 0.385, 0.8582], ["Y", 0.6605, 0.4667, 0.6889], ["O", 0.4904, 0.5447, 0.7074], ["O", 0.0155, 0.1826, 0.6394], ["O", 0.1686, 0.9041, 0.7589], ["O", 0.3611, 0.8261, 0.6557], ["Sc", 0.8164, 0.8981, 0.6718], ["Sc", 0.0129, 0.8067, 0.6235], ["Sc", 0.4628, 0.0853, 0.5784], ["O", 0.4109, 0.4124, 0.9776], ["O", 0.3518, 0.2463, 0.586], ["Sc", 0.2438, 0.8719, 0.7041], ["O", 0.4465, 0.0504, 0.81], ["O", 0.034, 0.1045, 0.9096], ["O", 0.0311, 0.1404, 0.5581], ["Sc", 0.0752, 0.4763, 0.5239], ["O", 0.0802, 0.3932, 0.6165], ["O", 0.9153, 0.0264, 0.4808], ["O", 0.6909, 0.6959, 0.5737]]}, "definitions": "The barrier for holes is the channel's valence edge less the insulator's, and that for electrons is the insulator's conduction edge less the channel's. By our own rule, the glass's valence edge passes over one filled level for every 20 anions, which in oxides usually puts it 0.2 to 0.7 eV under the highest, and with nitrogen can put it further. Its conduction edge passes over up to as many empty levels that are spread over fewer than ten atoms.", "run_times": ["r²SCAN and HSE06 on the channel's crystal in our DFT code (8 atoms): 279 s on 16 vCPUs (AMD EPYC).", "melt, quench and vibrations of the glass with PET-MAD, 6 runs (100 atoms): 1,062 to 2,041 s each on 4 vCPUs (AMD EPYC, Intel Xeon).", "r²SCAN relaxation of the glass in our DFT code, 6 runs (100 atoms): 71 to 405 s each on 16 vCPUs (AMD EPYC, Intel Xeon).", "levels of the glass in our DFT code, once with HSE06 and twice with dielectric-dependent PBE0, 6 runs (100 atoms): 217 to 459 s each on 16 vCPUs (AMD EPYC, Intel Xeon).", "melt and quench of the insulator on the channel with PET-MAD, 10 runs (250 atoms): 659 to 1,429 s each on 16 vCPUs (AMD EPYC, Intel Xeon).", "r²SCAN relaxation of the stack in our DFT code, 10 runs (250 atoms): 231 to 443 s each on 16 vCPUs (AMD EPYC, Intel Xeon)."]}